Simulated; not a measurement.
{"subject": "Diffusion of one Ge adatom on Cu(100)", "series": ["Adatoms on Cu(100), in which the adatom changes", "Ge adatoms on metals' fcc (100) faces, in which the substrate's metal changes"], "substrate": "The cell has Cu₈₀ and one adatom, in 10.07 × 10.07 Å at 90°, and is 22.6 Å high. It was cut from the fcc crystal (a = 3.561 Å in r²SCAN+rVV10), with close-packed rows along x, and its lowest 32 atoms are held. The clean slab was relaxed in each semilocal method, also from one random shake, which found nothing lower by over 0.02 eV. No other reconstruction was tried, whatever the real face does.", "method": {"r²SCAN+rVV10": "Plane-wave PAW in the DFT code, with a cutoff of 450 eV (the middle of a smooth one), 3 × 3 k-points centred on Γ, Gaussian smearing of 0.15 eV extrapolated to zero, and a dipole correction. Sites and saddles were run without spin, unless a test of each found a lower magnetic state. Each site and saddle is converged to 0.03 eV/Å on DFT's own forces, and each saddle's DFT curvature along its path is negative or nearly zero, unless a doubt says otherwise. Forces had an SCF tolerance of 1e-6 eV an atom, which is looser than the default. Each energy had the default, and the program's search for lower electronic states.", "PBEsol": "Converged in the same way at its own lattice constant (+0.1%), with a cutoff of 420 eV. Its points began at r²SCAN+rVV10's, and it had no search of its own for other sites or paths.", "RPBE": "Converged in the same way at its own lattice constant (+3.2%), with a cutoff of 420 eV. Its points began at r²SCAN+rVV10's, and it had no search of its own for other sites or paths.", "search": "The learned potential PET-MAD-S v1.6.0, corrected to this case's 14 r²SCAN+rVV10 points, proposed the structures. From 5 unlike places it found 1 site and traced 1 path between sites, and 2 exchanges with one surface atom, of which DFT followed the lowest if it came within about 0.6 eV of the hops. Every energy here is DFT's, but which sites a saddle joins, and the stability of each point in other directions, rest on that corrected potential.", "left_out": "The energies have no zero-point or thermal part, and no spin–orbit coupling. The cell is neutral, and the surface has no defects but those named."}, "known_errors": ["Against 87 measured barriers on flat faces, mostly of metals, r²SCAN+rVV10's median error is 26% (0.08 eV), more often too high than too low, which misses our mark of 20%. Between cases that share an adatom or a substrate and differ by over 0.1 eV, it has the right order in 169 of 186 pairs, with a mean error of 47% of the mean difference. The measurements have errors too, and those of different laboratories sometimes differ severalfold. On the 67 that all three have, the median errors are 25% in r²SCAN+rVV10, 26% in PBEsol and 19% in RPBE.", "Against 26 measured adsorption energies of metal atoms, nearly all on metals, r²SCAN+rVV10's median error is 26% (0.53 eV; always guessing the measured median gives 15%), and it binds too strongly in 21. That misses our mark of 10%.", "A harder search from other starts, begun on another potential, was made for 24 random cases of this sort. It changed none of 31 barriers by over 0.03 eV, and 2 more had a value in only one of the searches. Rearranged structures are only met by chance, and it met one over 0.1 eV below the usual search's lowest in 1 of those cases. In one its lowest site was 1.6 eV (20%) higher.", "In 15 random cases on flat metals, two more layers with a finer k-mesh and more vacuum changed barriers by a mean of 0.01 eV (2% of their mean size) and at most 0.03 eV, and adsorption energies by a mean of 0.04 eV (1% or less of their mean size) and at most 0.14 eV. In 1 case the larger cell gave no barrier. In one more the two cells' lowest sites were unlike structures, 2.8 eV apart.", "In 11 random cases on flat metals, a wider cell changed barriers by a mean of 0.01 eV (3% of their mean size) and at most 0.07 eV, and adsorption energies by a mean of 0.04 eV (1% of their mean size) and at most 0.11 eV. In one more the two cells' lowest sites were unlike structures, 1.1 eV apart."], "meanings": "An adsorption energy is from the clean slab and the free atom, and is negative where the atom binds. A barrier for hopping is the highest saddle on the lowest route that was found from the adatom's lowest site to a copy of it, less that site's energy. A structure counts as rearranged, and not as a site, if an atom of the slab has left its place, or if the adatom lies over 2 Å below where it would touch the slab from above (by covalent radii). In an exchange the adatom takes a surface atom's place, and that atom becomes the adatom. Its barrier also counts from the lowest site.", "energies_eV": {"barrier for hopping, in the easiest direction": {"r²SCAN+rVV10": 0.743, "PBEsol": 0.727, "RPBE": 0.635}, "barrier for exchange with a surface atom": {"r²SCAN+rVV10": 0.783, "PBEsol": 0.764, "RPBE": 0.641}, "adsorption energy": {"r²SCAN+rVV10": -4.448, "PBEsol": -4.588, "RPBE": -3.598}}, "agreement_between_methods": ["The barrier for hopping spans 0.108 eV among these 3 methods, or 15% of their mean size.", "The adsorption energy spans 0.990 eV among these 3 methods, or 24% of their mean size.", "Of the easiest hop and exchange, the easiest hop is lower in r²SCAN+rVV10 and PBEsol, while the two lie within 0.02 eV in RPBE.", "They agree on the sign of each energy that more than one of them gives."], "rates_per_second": {"about": "At 25, 100, 250 and 400 °C, for crossing one copy of that saddle from the site that its barrier counts from, by transition-state theory with no tunnelling or recrossing. Every method takes r²SCAN+rVV10's prefactors, which treat the adatom alone, on a held slab, as a quantum harmonic oscillator. The prefactors haven't been checked against measurements, and an error of 0.1 eV in a barrier changes a rate 49-fold at 25 °C and 5.6-fold at 400 °C.", "hopping, in the easiest direction": {"prefactor": "4.0e12, 4.0e12, 3.9e12, 3.9e12 (from vibrations of 4.2, 4.2 and 5.0 THz at the site, and 3.8 and 5.8 THz across the saddle)", "r²SCAN+rVV10": "1.1e0, 3.7e2, 2.7e5, 1.1e7", "PBEsol": "2.0e0, 6.0e2, 3.9e5, 1.4e7", "RPBE": "7.3e1, 1.0e4, 3.0e6, 6.9e7", "fastest_over_slowest": "67, 29, 11, 6.4"}, "exchange with a surface atom": {"prefactor": "4.0e12, 4.0e12, 3.9e12, 3.9e12 (assumed to be that for hopping in the easiest direction, so these rates may be tenfold off or more)", "r²SCAN+rVV10": "2.3e-1, 1.1e2, 1.1e5, 5.4e6", "PBEsol": "4.8e-1, 1.9e2, 1.7e5, 7.5e6", "RPBE": "5.8e1, 8.7e3, 2.6e6, 6.2e7", "fastest_over_slowest": "2.5e2, 83, 23, 12"}}, "routes_in_r²SCAN+rVV10": {"barrier for hopping, in the easiest direction": "Routes of this height span the whole plane. On the corrected potential one of them has 1 move, of 2.5 Å, and advances by (-2.5, 0.0) Å.", "barrier for exchange with a surface atom": "On the corrected potential the Cu atom that is pushed out ends 3.6 Å from where the adatom was."}, "sites_and_saddles_in_r²SCAN+rVV10": {"lowest site": {"place": "a fourfold hollow", "nearest_neighbours_A": "4 Cu at 2.37", "height_over_the_clean_slab's_outermost_atom_A": 1.53, "most_displaced_atom_of_the_slab": "Cu, by 0.08 Å", "adatom's_Bader_charge_e": 0.06, "adatom's_Hirshfeld_moment_muB": 0.0, "change_in_the_work_function_eV": 0.09, "atoms_around_the_adatom_A": "Ge 0.00 0.00 0.00; Cu 1.31 -1.31 -1.48; Cu 1.31 1.31 -1.48; Cu -1.31 1.31 -1.48; Cu -1.31 -1.31 -1.48; Cu 0.00 0.00 -3.25; Cu -2.51 0.00 -3.25; Cu 0.00 -2.51 -3.25; Cu 0.00 2.51 -3.25; Cu 2.51 0.00 -3.25"}, "saddle of the hop": {"energy_over_the_lowest_site_eV": 0.743, "place": "a bridge", "nearest_neighbours_A": "1 Cu at 2.27, 1 Cu at 2.28", "height_over_the_clean_slab's_outermost_atom_A": 1.78, "most_displaced_atom_of_the_slab": "Cu, by 0.10 Å", "adatom's_Bader_charge_e": 0.15, "adatom's_Hirshfeld_moment_muB": 0.0, "change_in_the_work_function_eV": 0.03, "adatom's_rough_share_of_the_motion_along_the_path": 0.93, "atoms_around_the_adatom_A": "Ge 0.00 0.00 0.00; Cu 1.35 0.00 -1.83; Cu -1.35 0.00 -1.83; Cu 1.26 -2.48 -1.74; Cu 1.25 2.48 -1.74; Cu -1.26 -2.48 -1.74; Cu -1.26 2.48 -1.74; Cu 0.00 -1.26 -3.53; Cu 0.00 1.26 -3.53; Cu 3.79 0.00 -1.80; Cu -3.79 0.00 -1.80"}, "saddle of the exchange": {"energy_over_the_lowest_site_eV": 0.783, "nearest_neighbours_A": "1 Cu at 2.29, 2 Cu at 2.30, 1 Cu at 2.56, 1 Cu at 2.68", "height_over_the_clean_slab's_outermost_atom_A": 0.92, "most_displaced_atom_of_the_slab": "Cu, by 1.66 Å, with its neighbours 1 Ge at 2.29, 2 Cu at 2.30, 1 Cu at 2.50 Å", "adatom's_Bader_charge_e": 0.04, "adatom's_Hirshfeld_moment_muB": 0.0, "change_in_the_work_function_eV": 0.06, "adatom's_rough_share_of_the_motion_along_the_path": 0.5, "atoms_around_the_adatom_A": "Ge 0.00 0.00 0.00; Cu -1.61 -1.61 0.19; Cu -0.88 1.93 -0.90; Cu 1.93 -0.88 -0.90; Cu 1.70 1.70 -0.86; Cu 0.46 0.46 -2.60; Cu -2.01 0.54 -2.63; Cu 0.54 -2.01 -2.63; Cu -0.63 -3.36 -0.94; Cu -3.36 -0.63 -0.94; Cu -1.94 -1.94 -2.55; Cu 1.84 -3.34 -0.93; Cu -3.34 1.84 -0.93; Cu 3.00 0.50 -2.66; Cu 0.50 3.00 -2.66"}, "end of the exchange": {"nearest_neighbours_A": "1 Cu at 2.36, 2 Cu at 2.48, 1 Cu at 2.59, 2 Cu at 2.60, 2 Cu at 2.62, 1 Cu at 2.69", "height_over_the_clean_slab's_outermost_atom_A": 0.2, "most_displaced_atom_of_the_slab": "Cu, by 2.42 Å, with its neighbours 1 Ge at 2.36, 1 Cu at 2.39, 2 Cu at 2.40 Å", "place": "in the place of the atom that it pushed out", "adatom's_Bader_charge_e": -0.06, "adatom's_Hirshfeld_moment_muB": 0.0, "change_in_the_work_function_eV": -0.12, "atoms_around_the_adatom_A": "Ge 0.00 0.00 0.00; Cu -1.34 -1.34 1.41; Cu -0.05 2.47 -0.17; Cu 2.47 -0.05 -0.17; Cu 1.21 1.21 -1.94; Cu -1.31 1.18 -1.92; Cu 1.18 -1.31 -1.92; Cu -2.62 -0.04 -0.15; Cu -0.04 -2.62 -0.15; Cu -1.31 -1.31 -1.94; Cu 2.48 2.48 -0.20; Cu -2.58 2.47 -0.19; Cu 2.47 -2.58 -0.19; Cu -2.61 -2.61 -0.16; Cu -0.05 -0.05 -3.73"}}, "clean_surface": {"work_function_eV": {"r²SCAN+rVV10": 4.6, "PBEsol": 4.63, "RPBE": 4.31}, "top_layer's_d_band_centre_from_the_Fermi_level_eV": {"r²SCAN+rVV10": {"Cu": -2.51}}}, "free_atom": {"moment_muB": {"r²SCAN+rVV10": 2.0, "PBEsol": 2.0, "RPBE": 2.0}}, "run_times": ["r²SCAN+rVV10 relaxation of a bulk metal in the DFT code (1 atoms): 8 s on 8 vCPUs (AMD EPYC).", "r²SCAN+rVV10 relaxation of a clean slab (80 atoms): 375 s on 16 vCPUs (AMD EPYC).", "search for sites and paths on the learned potential PET-MAD-S v1.6.0 (81 atoms): 131 s on 8 vCPUs (AMD EPYC).", "r²SCAN+rVV10 single points that steer the search in the DFT code, 2 runs (81 atoms): 234 to 248 s each on 16 vCPUs (AMD EPYC 9755).", "search for sites and paths on the learned potential PET-MAD-S v1.6.0, corrected to the DFT points so far, 2 runs (81 atoms): 298 to 316 s each on 8 vCPUs (AMD EPYC).", "r²SCAN+rVV10 points that settle a minimum, and its search for lower states, in the DFT code, 2 runs (81 atoms): 456 to 689 s each on 16 vCPUs (AMD EPYC, Intel Xeon).", "r²SCAN+rVV10 points that settle a saddle, and its search for lower states, in the DFT code, 2 runs (81 atoms): 489 to 608 s each on 16 vCPUs (AMD EPYC, Intel Xeon).", "r²SCAN+rVV10 single point of a clean slab, with the search for lower states, in the DFT code (80 atoms): 395 s on 16 vCPUs (AMD EPYC).", "r²SCAN+rVV10 states of a free atom in the DFT code (1 atoms): 199 s on 8 vCPUs (Intel Xeon).", "r²SCAN+rVV10 single points for the adatom's vibrations in the DFT code, 2 runs (81 atoms): 431 to 468 s each on 16 vCPUs (AMD EPYC 9755).", "PBEsol relaxation of a bulk metal in the DFT code (1 atoms): 7 s on 8 vCPUs (AMD EPYC).", "PBEsol relaxation of a clean slab, 2 runs (80 atoms): 21 to 191 s each on 16 vCPUs (AMD EPYC).", "PBEsol single point of a clean slab, with the search for lower states, in the DFT code (80 atoms): 195 s on 16 vCPUs (AMD EPYC).", "PBEsol states of a free atom in the DFT code (1 atoms): 44 s on 8 vCPUs (Intel Xeon).", "PBEsol points that settle a minimum, and its search for lower states, in the DFT code (81 atoms): 208 s on 16 vCPUs (AMD EPYC).", "PBEsol points that settle a saddle, and its search for lower states, in the DFT code, 2 runs (81 atoms): 277 to 815 s each on 16 vCPUs (AMD EPYC, Intel Xeon).", "RPBE relaxation of a bulk metal in the DFT code (1 atoms): 6 s on 8 vCPUs (AMD EPYC).", "RPBE relaxation of a clean slab, 2 runs (80 atoms): 19 to 221 s each on 16 vCPUs (AMD EPYC).", "RPBE single point of a clean slab, with the search for lower states, in the DFT code (80 atoms): 235 s on 16 vCPUs (AMD EPYC).", "RPBE states of a free atom in the DFT code (1 atoms): 73 s on 8 vCPUs (AMD EPYC 9755).", "RPBE points that settle a minimum, and its search for lower states, in the DFT code (81 atoms): 243 s on 16 vCPUs (AMD EPYC).", "RPBE points that settle a saddle, and its search for lower states, in the DFT code, 2 runs (81 atoms): 585 to 917 s each on 16 vCPUs (Intel Xeon)."]}